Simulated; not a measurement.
{"formula": "Ta4FePt", "space_group": "P4/mcc", "property": "orbital make-up of the electronic states", "method": {"name": "r²SCAN, with Löwdin's projections of the states", "program": "our DFT code", "known_error": "In our tests on 61 crystals, our DFT code and VASP agreed within 0.05 eV on a centre and 1 point on a share nine times in ten, but another choice of orbitals often changes a share by 10 to 60% of itself, and typically moves a centre by 0.1 eV, or by 0.3 for an early metal's d and 0.7 for a metal's p."}, "notes": ["Our DFT code projects the states on free atoms' orbitals, made orthogonal by Löwdin's method, and our own script averages over energy, so counts and shares are approximate.", "A shell's centre is the mean energy of the middle 80% of its filled states, over all its element's atoms, and its marks are the means around their 10% and 90% points. Its count includes its share of the bonds, so a formally empty shell has one too.", "Energies are from the Fermi level, and states are counted down to −12 eV, or −17 for Ta 5d. A shell may have gaps between its marks, so its centre is a mean and needn't be a level. Weight in a distant band can pull a mark far out, and the centre too.", "Densities of states are of both spins, and are converged to about 5%, except beside narrow peaks and in dips. Those at the Fermi level are averaged over about 0.1 eV, so beside a steep edge they take in its tail.", "The rest of the states lies in shells that aren't named, such as most elements' outer s, or in no orbital, as between the atoms. Most metals' empty p shells aren't projected on, so their neighbours' counts and shares take in part of that weight.", "These states are calculated without spin–orbit coupling, which would split Pt 5d and Ta 5d.", "The remaining notes are on the crystal's structure and ground state.", "r²SCAN puts the magnetic metals Cr, Fe and Co too low in energy beside many of their compounds, so one that has been made can seem unstable, most of all where that element is among its competing phases.", "r²SCAN can give a metal moments that are too large, or that the real one lacks, and can choose the wrong order."], "structure": {"cell": {"a": 6.263, "c": 5.082}, "sites": [["Ta", "8m", 0.1486, 0.3315, 0], ["Fe", "2a", 0, 0, 0.25], ["Pt", "2c", 0.5, 0.5, 0.25]], "relaxed_in": "r²SCAN", "starting_structure": "a calculated one from the Alexandria database"}, "values": {"filled_shells": {"Ta 5d": {"electrons_per_atom": 4.0, "centre_eV": -2.16, "lower_mark_eV": -5.0, "upper_mark_eV": -0.5}, "Fe 3d": {"electrons_per_atom": 6.8, "centre_eV": -2.42, "lower_mark_eV": -3.8, "upper_mark_eV": -0.8}, "Pt 5d": {"electrons_per_atom": 8.7, "centre_eV": -4.82, "lower_mark_eV": -6.6, "upper_mark_eV": -2.3}}, "states_at_the_fermi_level_per_eV_per_atom": 0.82, "mean_states_per_eV_per_atom_in_ranges_from_the_fermi_level": {"−1.5 to 0 eV": 1.08, "−0.3 to 0 eV": 0.78, "0 to 0.3 eV": 0.75, "0 to 1.5 eV": 0.76}, "shares_at_the_fermi_level_percent": {"Ta 5d": 66, "Fe 3d": 13, "Pt 5d": 3, "the rest": 18}, "states_at_the_fermi_level_per_eV_per_atom_of_its_element": {"Ta 5d": 0.81, "Fe 3d": 0.64, "Pt 5d": 0.16}}, "ground_state": {"method": "r²SCAN", "program": "our DFT code", "energy_above_hull_meV_per_atom": 95, "magnetic_order": "ferromagnetic"}, "notes_on_the_results": {"notes": ["Within 1.5 eV of the Fermi level the density of states, per eV and atom and averaged over about 0.1 eV, is highest (1.41) at the lower end of that range. Within 1.5 eV of the Fermi level it is lowest (0.56) at +0.95 eV."]}, "run_times": {"this_property": ["Our DFT code, r²SCAN single point with density of states (12 atoms, 252 k-points, 1,573-point k-mesh for the density of states, spin-polarised): 69 s on 16 vCPUs (Intel Xeon)."]}}